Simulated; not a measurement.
{"molecule": "Hf(OMe)4(thf)", "what": "The cross section and rate for the ionisation of tetramethoxo(tetrahydrofuran)hafnium by electrons, with its polarisability, in the gas", "formula": "C8H20HfO5", "ligands": {"OMe": "methoxo", "thf": "tetrahydrofuran"}, "about": "Each species is calculated as one molecule in vacuum, in its lowest form found. Molecules are chosen to fill series, and some have never been made.", "series": ["The ions of Hf(thf)X4, in the gas", "The ions of Hf(OMe)4L (L neutral), in the gas"], "method": {"structure": "The lowest form found of the neutral, a singlet, from starts that the learned potential OrbMol-v2 proposed. It was relaxed in ωB97X-D3(BJ), in PySCF.", "cross_section": "The binary-encounter-Bethe (BEB) model of Kim and Rudd (Phys. Rev. A 50, 3954), a formula with no fitted constant, on the binding and kinetic energies of Hartree–Fock orbitals from PySCF 2.15.1. Those are in def2-TZVP. The level with the largest share (97%) of the orbital that ωB97X-D3(BJ)'s ion lacks is moved to ωB97M-V's vertical ionisation energy, as is any that lies above that, and the others keep Hartree–Fock's energies, which are often too deep. The rates depend strongly on those levels, so they're rougher than the peak. It's the total over all the ions that a collision gives, but leaves out excitation followed by autoionisation. Orbitals of like energies are listed together. Atoms beyond Ne have that basis uncontracted, and SBKJC core potentials, after Huo and Kim (Chem. Phys. Lett. 319, 576). Ionisation from those cores is left out.", "on_G₀W₀'s_levels": "The same sum, on ωB97X-D3(BJ)'s orbitals in that basis, with their binding energies from PySCF's G₀W₀ (density-fitted, by analytic continuation), and with no level moved. Each estimates a band of the photoelectron spectrum, without spin–orbit coupling, though beyond about 20 eV a real band often breaks up into satellites. Levels that DFT puts deeper than 40 eV only keep DFT's energies, and are marked so. A level's make-up is Löwdin's, in the free atoms' orbitals.", "dipole_and_polarisability": "ωB97M-V without its VV10 term, in PySCF, with all electrons in x2c-TZVPPall and diffuse functions. The polarisability is the electronic part alone, from the dipole in small static fields."}, "checks_against_measurements": ["On 1 measured peak cross section of a transition metal's compound, BEB on Hartree–Fock's levels is off by 0.30 Å² (2.0%), but that is too few to judge. BEB on G₀W₀'s levels is off by 9.7%.", "The rates, and the cross sections away from the peak, aren't checked.", "On 23 measured first photoelectron bands of transition metals' compounds (mostly closed shells), G₀W₀ is off by a mean of 0.25 eV (2.6%) and at most 0.7 eV, which passes the limit of 5% that was set beforehand. Their deeper levels aren't checked.", "On 16 measured polarisabilities (of hydrides, halides, three metallocenes and OsO4), ωB97M-V is off by a mean of 0.31 Å³ (3.6%), which passes the limit of 6% that was set beforehand, as do its trends. It had no case like this one, so this counts as unchecked."], "vertical_ionisation_energy_eV": {"ωB97M-V": 9.24, "PBE0-D3(BJ)": 8.62, "r²SCAN-D4": 8.14, "B2GP-PLYP-D3(BJ)": 9.08}, "Hartree–Fock_orbitals_[binding_eV,kinetic_eV,electrons]": [[11.0, 54.3, 4, "moved to the ionisation energy"], [11.2, 53.2, 4], [11.6, 49.6, 4], [11.9, 47.6, 4], [12.6, 49.5, 2], [12.9, 30.8, 2], [13.4, 36.4, 2], [13.7, 35.6, 2], [14.3, 46.2, 2], [15.4, 37.0, 2], [15.7, 46.1, 4], [16.0, 39.5, 4], [16.1, 36.8, 6], [16.4, 38.2, 8], [16.7, 39.6, 4], [17.3, 36.5, 2], [18.9, 35.8, 2], [19.3, 33.3, 2], [22.2, 38.2, 2], [22.8, 40.7, 2], [24.0, 43.0, 8], [27.4, 39.9, 2], [29.0, 40.2, 2], [34.8, 70.5, 8], [38.4, 66.4, 2], [44.7, 43.3, 6], [81.0, 33.1, 2], [306.4, 436.0, 16], [558.5, 794.4, 10]], "BEB_cross_section_Å²": {"10 eV": 0.167, "12 eV": 0.804, "15 eV": 3.23, "20 eV": 9.42, "30 eV": 19.8, "50 eV": 29.3, "70 eV": 32.2, "100 eV": 32.2, "200 eV": 26.6, "500 eV": 16.1, "1000 eV": 9.85}, "its_peak": {"eV": 84, "Å²": 32.5}, "BEB_rate_coefficient_for_Maxwellian_electrons_m³_per_s": {"kT = 2 eV": {"value": 5.6e-16, "with_the_methods'_highest_and_lowest_ionisation_energies": [5.6e-16, 8.5e-16]}, "kT = 3 eV": {"value": 4.8e-15, "with_the_methods'_highest_and_lowest_ionisation_energies": [4.8e-15, 6.1e-15]}, "kT = 5 eV": {"value": 3.4e-14, "with_the_methods'_highest_and_lowest_ionisation_energies": [3.4e-14, 3.8e-14]}, "kT = 10 eV": {"value": 2e-13, "with_the_methods'_highest_and_lowest_ionisation_energies": [2e-13, 2.1e-13]}}, "on_G₀W₀'s_levels": {"G₀W₀_levels_[binding_eV,kinetic_eV,electrons,make-up]": [[9.6, 58.0, 6, "77% O 2p"], [9.9, 55.6, 2, "72% O 2p"], [10.2, 52.3, 4, "66% O 2p"], [10.6, 50.2, 4, "57% O 2p"], [11.1, 52.0, 2, "55% O 2p"], [12.2, 31.3, 2, "51% C 2p, 47% H 1s"], [12.5, 39.7, 2, "68% C 2p"], [12.8, 36.8, 2, "76% C 2p, 20% H 1s"], [13.0, 46.3, 2, "48% C 2p, 33% O 2p"], [14.3, 45.3, 2, "41% O 2p, 35% C 2p"], [14.4, 39.9, 4, "44% C 2p, 27% O 2p"], [14.5, 42.0, 2, "40% C 2p, 34% O 2p"], [14.8, 36.7, 12, "45% C 2p, 28% O 2p"], [15.0, 36.5, 4, "42% C 2p, 30% O 2p"], [15.2, 41.7, 4, "38% O 2p, 36% C 2p"], [16.0, 37.6, 2, "48% C 2p, 24% H 1s"], [17.0, 33.5, 2, "52% C 2p, 23% O 2p"], [17.5, 32.2, 2, "49% C 2p, 22% O 2p"], [19.9, 39.7, 2, "30% C 2p, 29% C 2s"], [20.3, 41.4, 2, "31% C 2s, 27% C 2p"], [21.4, 45.0, 8, "36% C 2s, 32% H 1s"], [24.1, 41.3, 2, "52% C 2s, 21% H 1s"], [25.1, 41.7, 2, "54% C 2s"], [29.4, 70.6, 8, "62% O 2s"], [32.5, 66.1, 2, "57% O 2s"], [40.4, 43.0, 6, "94% Hf 5p", "DFT's"], [72.4, 33.6, 2, "97% Hf 5s", "DFT's"], [280.4, 435.6, 16, "99% C 1s", "DFT's"], [522.2, 793.8, 10, "100% O 1s", "DFT's"]], "BEB_cross_section_Å²": {"10 eV": 0.128, "12 eV": 1.58, "15 eV": 4.85, "20 eV": 12.8, "30 eV": 24.6, "50 eV": 34.8, "70 eV": 37.5, "100 eV": 37.1, "200 eV": 30.2, "500 eV": 18.0, "1000 eV": 11.0}, "its_peak": {"eV": 80, "Å²": 37.7}, "BEB_rate_coefficient_for_Maxwellian_electrons_m³_per_s": {"kT = 2 eV": 8.6e-16, "kT = 3 eV": 7e-15, "kT = 5 eV": 4.7e-14, "kT = 10 eV": 2.5e-13}, "agreement": "Its first level, at 9.52 eV, is 3% above ωB97M-V's vertical ionisation energy. Its peak is 16% above that on Hartree–Fock's levels, and its rate at kT = 3 eV is 47% above theirs."}, "in_ωB97M-V": {"dipole_moment_D": 2.58, "mean_polarisability_Å³": 23.7}, "atoms_in_ωB97X-D3(BJ)_Å": "Hf 0.000 0.000 0.000; C -3.198 -0.759 -0.166; O -1.922 -0.239 0.031; H -3.158 -1.712 -0.725; H -3.826 -0.052 -0.739; H -3.700 -0.950 0.800; C -0.469 0.171 3.117; O 0.304 0.156 1.950; H -0.321 1.115 3.674; H -1.548 0.074 2.895; H -0.182 -0.662 3.786; C 1.475 -2.607 -1.290; O 0.566 -1.597 -0.988; H 1.091 -3.595 -0.973; H 2.446 -2.445 -0.784; H 1.663 -2.656 -2.380; C -0.806 2.609 -1.594; O 0.087 1.698 -1.020; H -1.859 2.349 -1.373; H -0.623 3.631 -1.212; H -0.689 2.637 -2.694; C 3.250 2.090 -1.312; C 3.066 2.559 0.148; C 2.975 1.255 0.934; O 2.345 0.339 0.019; C 2.952 0.583 -1.266; H 4.271 2.272 -1.680; H 2.547 2.606 -1.979; H 2.124 3.117 0.250; H 3.890 3.196 0.503; H 3.973 0.854 1.186; H 2.352 1.288 1.835; H 2.247 0.240 -2.034; H 3.872 -0.023 -1.325", "run_times": ["ωB97X-D3(BJ) relaxations of a neutral species, with its vibrations, and its single points in four functionals and with spin–orbit coupling, and its ions at that structure, its Hartree–Fock orbitals and its dipole in small fields, in PySCF (34 atoms): 4,480 s on 16 vCPUs (AMD EPYC).", "ωB97X-D3(BJ) single points of a neutral and its cation, with the neutral's Hartree–Fock orbitals and G0W0 levels, in PySCF (34 atoms): 1,439 s on 32 vCPUs (AMD EPYC)."]}